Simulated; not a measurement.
{"formula": "Pd12CuIn3", "space_group": "P4/mmm", "property": "Bader charges", "method": {"name": "r²SCAN, with Bader's analysis of the density", "program": "our DFT code", "known_error": "In our tests on over 100 crystals, our DFT code's and VASP's mean charges of an element differed by 0.01 e in the median, and by about 0.3 e at most, in perchlorates, where our DFT code's match a calculation with all the electrons."}, "notes": ["Sites are numbered by element in the order of the structure's list, and are given only where an element's atoms differ by 0.05 e or more.", "A Bader charge is not an oxidation state: in a salt it's usually smaller, and in an alloy it also counts how the atoms share the space.", "Our own script averages the atoms' charges, and gives any maximum of the density on a bond between two like atoms of a non-metal or metalloid to those atoms.", "Electrons between the atoms, as in an electride, count as an atom's unless the density has a maximum there."], "structure": {"cell": {"a": 4.002, "c": 15.508}, "sites": [["Pd", "1a", 0, 0, 0], ["Pd", "1b", 0, 0, 0.5], ["Pd", "2g", 0, 0, 0.2424], ["Pd", "4i", 0, 0.5, 0.1163], ["Pd", "4i", 0, 0.5, 0.3712], ["Cu", "1c", 0.5, 0.5, 0], ["In", "1d", 0.5, 0.5, 0.5], ["In", "2h", 0.5, 0.5, 0.244]], "relaxed_in": "r²SCAN", "starting_structure": "a calculated one from the Alexandria database"}, "values": {"mean_charges_e": {"Pd": -0.24, "Cu": 0.31, "In": 0.85}, "charges_of_unlike_sites_e": {"Pd1": -0.11, "Pd2": -0.29, "Pd3": -0.27, "Pd4": -0.2, "Pd5": -0.29}, "mean_basin_volumes_Å3": {"Pd": 16.1, "Cu": 11.4, "In": 14.5}}, "ground_state": {"method": "r²SCAN", "program": "our DFT code", "energy_above_hull_meV_per_atom": 34, "magnetic_order": "none"}, "run_times": {"this_property": ["Our DFT code, r²SCAN single point with Bader charges (16 atoms, 864 k-points): 37 s on 16 vCPUs (Intel Xeon)."]}}